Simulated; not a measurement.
{"formula": "BaZn3F9", "space_group": "P6/mmm", "property": "optical response and colour of a metal", "method": {"name": "r²SCAN", "program": "dft", "known_error": "In our tests on 21 metals, its reflectance near 633 nm missed the measured one by 4 percentage points in the median, but by 19 to 28 in copper, TiN and AuAl₂, and in an earlier test by 38 in VN."}, "notes": ["The spectrum is that of independent particles, without local fields or spin–orbit coupling. The free electrons' damping isn't calculated, but taken as 0.1 eV. The transitions between bands are smeared by 0.1 eV, and their lifetimes, which would smooth peaks and dips, are left out.", "A reflectance is a flat surface's at normal incidence, and the colour is that of its mirror reflection in daylight. They and ε are means over polarisations. The film is free-standing and has that mean ε, and the sunlight is AM1.5G. The sphere is far smaller than the wavelength, and a value for a range is a mean over photon energy.", "These are the figures of the magnetic order that is given, and can change much with that order. The plasma energy and colour can be far off if the moments are false.", "The lowest plasmon is taken as the first energy at which ε₁ rises through zero with an ε₂ under 2, or under 5 if that zero is sharp. The strongest peak of energy loss can lie far higher.", "The remaining notes are on the crystal's structure and ground state.", "Without a U, r²SCAN can turn an insulating oxide or halide with moments into a metal.", "r²SCAN can give a metal moments that are too large, or that the real one lacks, and can choose the wrong order."], "caution": "The crystal's structure or ground state is in some doubt; see the notes after the results.", "structure": {"cell": {"a": 7.319, "c": 3.859}, "sites": [["Ba", "1a", 0, 0, 0], ["Zn", "3g", 0.5, 0, 0.5], ["F", "3f", 0.5, 0, 0], ["F", "6m", 0.1907, 0.3814, 0.5]], "relaxed_in": "r²SCAN", "starting_structure": "a calculated one from the Alexandria database"}, "values": {"unscreened_plasma_energy_of_free_electrons_eV": 1.86, "least_unscreened_plasma_energy_over_polarisations_eV": 1.38, "polarisation_of_plasmon_and_onset": "along c", "lowest_plasmon_eV": 1.82, "interband_onset_eV": null, "width_of_clear_window_above_plasmon_eV": 5.71, "reflectance_percent": {"450 nm": 2, "550 nm": 2, "633 nm": 2, "650 nm": 4}, "permittivity_at_633_nm": {"ε1": 1.0, "ε2": 0.09}, "interband_ε2": {"0.5 eV": 4.4, "0.75 eV": 1.5, "1 eV": 0.37, "1.25 eV": 0.42, "1.5 eV": 0.42, "2 eV": 0.05, "3 eV": 0.28, "5 eV": 0.03}, "colour_CIELAB": {"L*": 14, "a*": 0, "b*": -4, "C*": 4}, "sunlight_absorbed_by_an_opaque_piece_percent": 73, "daylight_through_a_10_nm_film_percent": 97, "width_of_hyperbolic_range_eV": 0.24, "absorption_of_a_small_sphere_in_water_um2_per_um3": {"400 to 700 nm": 3.3, "700 to 1350 nm": 19}, "mean_interband_ε2_from_800_to_2500_nm": 1.0}, "ground_state": {"method": "r²SCAN", "program": "dft", "energy_above_hull_meV_per_atom": 100, "magnetic_order": "ferromagnetic", "kind_of_order_is_decided_in_this_method": false}, "notes_on_the_results": {"notes": ["The free electrons' plasma energy is 1.86 eV (1.4 across c and 2.6 along c). The plasmon is given for light polarised along c, where the crystal conducts best. With the transitions between bands, the lowest plasmon lies at 1.82 eV, where that polarisation's ε₁ rises through zero and ε₂, with the free electrons' part, is 0.12. By axis, the lowest plasmons are: 1.31 eV across c and 1.82 eV along c.", "Up to 8 eV, the mean ε₂ of the transitions between bands has local peaks of 0.58 at 2.6 eV and 1.4 at 7.7 eV. For light polarised along c, the ε₂ of the transitions between bands is already over 1 at 0.3 eV, the lowest energy that is looked at, so no onset is given. But it falls under 1 higher up. Counting only energies below 5 eV, it stays there longest from 0.58 eV, and that stretch ends at 7.53 eV. It stays under 1 from the plasmon up to 7.53 eV, which is a clear window of 5.71 eV.", "At 633 nm, depending on the polarisation, it reflects 1% across c and 5% along c, a contrast of 4 points.", "Between 0.5 and 5 eV, a small sphere of it in water absorbs with its most prominent peak at 0.89 eV, where its cross-section for each volume is 79 μm² per μm³ and ε is −3.3 + 0.79i for the polarisation that absorbs most. The sphere's plasmon needs ε₁ near −3.5 and a small ε₂.", "From 1.54 eV to 1.78 eV the crystal is hyperbolic: ε₁ is negative for one polarisation and positive for another, and in both larger in size than ε₂. The loss matters least at 1.68 eV, where ε is 0.75 + 0.17i across c and −0.52 + 0.30i along c. Its lower end is set by the positive ε₁, and just beyond it ε is 0.40 + 0.43i across c. Its upper end is set by the negative ε₁, and just beyond it ε is −0.12 + 0.14i along c.", "The remaining notes are on the crystal's structure and ground state.", "The magnetic order is undecided, since no order with opposed spins was tried.", "The ground state's Fermi level lies about 0.4 eV below a gap of about 4.4 eV, with 1 hole between them for every 13 atoms."]}, "run_times": {"this_property": ["r²SCAN single point with independent-particle optics (13 atoms, 637 k-points, 116 bands, k·p interpolation between the k-points, spin-polarised): 65 s on 16 vCPUs (Intel Xeon)."]}}